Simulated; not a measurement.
{"material": "amorphous Hf₅₆Ta₃₉Si₅ oxide", "family": "amorphous high-κ oxides", "design": {"base": "Hf", "second": "Si", "second_percent": 5, "third": "Ta", "third_percent": 39, "fourth": null, "fourth_percent": 0, "nitrogen": 0}, "nominal_atomic_percent": {"Hf": 17.53, "O": 68.7, "Si": 1.56, "Ta": 12.21}, "method": "One cell of this glass, which learned potentials quenched from the melt and DFT then relaxed. One cell's values scatter about the glass's. Springs kept the hot anions from pairing. So fast a quench leaves more disorder than a real glass has, and the composition may really crystallise or unmix. VASP then calculated the cells in r²SCAN+rVV10 at one k-point, without spin. A cell counts as relaxed if no force is over 0.15 eV/Å. A learned potential proposes how the ions follow a strain or a field, and directions in which it slides are pinned. That can leave one cell's modulus a fifth too high. The moduli are Voigt's averages, an upper bound. Neighbours are counted within 1.32 times the cation's usual distance to its three nearest anions, and their means are over the cations. The mean bond length averages each kind of bond's median. The formation energy is from the elements' crystals and molecules, whose runs had their own cutoff and k-meshes, with no correction. The electrons' responses are plain r²SCAN's. The spectrum is of independent electrons on a finer mesh, with the empty bands raised by HSE06's shift. Tauc's line is fitted where α is 30,000 to 200,000 per cm, and no gap is given where it ends well below the cells' lowest transitions. The index is at 633 nm, from ε∞ in a finite field, with that spectrum's dispersion.", "check_against_measurements": {"summary": "Against measurements on dense films and bulk glasses of oxides and oxynitrides, this method's mean error, and its root-mean-square error in a change, were: density 1% low and 5% (45 cases); Young's modulus 18% low and 21% (29 cases); index 1% high and 3% (34 cases); dielectric constant κ 3% low and 37% (76 cases); Tauc gap 13% low and 23% (31 cases, and 1 with no value). Over amorphous materials of all sorts, they were 1% high and 2% for 50 bond lengths, and 1% high and 13% for 53 coordination numbers. No formation energy or thermal conductivity was compared.", "properties": {"density": {"bar": "met", "least_change_taken_as_resolved": "12%"}, "Young's modulus": {"bar": "missed, with an error in a change of 21% (23% among films), against a bar of 11% and 64% for predicting no change", "least_change_taken_as_resolved": "26%"}, "refractive index": {"bar": "missed, with an error in a change of 4.1% among films, against a bar of 3.5% and 19% for predicting no change", "least_change_taken_as_resolved": "7%"}, "dielectric constant κ": {"bar": "missed, with an error in a change of 37% (45% among films), against a bar of 15% and 90% for predicting no change", "least_change_taken_as_resolved": "57%"}, "Tauc gap": {"bar": "missed, with an error in a change of 23%, against a bar of 9% and 39% for predicting no change", "least_change_taken_as_resolved": "26%"}, "mean bond length": {"bar": "missed, with an error in a change of 2.7% among films, against a bar of 2% and 22% for predicting no change", "least_change_taken_as_resolved": "4%"}, "mean coordination number": {"bar": "missed, with an error in a change of 13% (15% among films), against a bar of 10% and 69% for predicting no change", "least_change_taken_as_resolved": "17%"}}}, "atoms_in_the_cell": {"Hf": 18, "O": 68, "Si": 1, "Ta": 12}, "density_g_per_cm3": 8.711, "youngs_modulus_gpa": 143.769, "mean_coordination": 6.194, "mean_bond_length_angstrom": 2.057, "formation_energy_ev_per_atom": -3.426, "static_dielectric_constant": 17.401, "refractive_index": 2.107, "tauc_gap_ev": 4.952, "bulk_modulus_gpa": 131.476, "shear_modulus_gpa": 54.551, "electronic_dielectric_constant": 4.292, "hse06_gap_between_levels_at_gamma_ev": 5.019, "failures": [], "structure_from_the_learned_potential": {"cubic_cell_side_angstrom": 10.772, "positions_angstrom": {"Hf": [[4.923, 4.649, 3.477], [7.254, 7.325, 4.599], [7.283, 3.946, 6.328], [2.011, 10.261, 3.758], [2.539, 2.557, 4.584], [1.657, 4.433, 9.433], [7.718, 1.805, 3.878], [9.553, 9.747, 3.61], [1.235, 4.663, 1.901], [0.052, 7.895, 6.052], [4.64, 1.147, 2.361], [0.946, 1.442, 1.278], [8.828, 8.866, 8.893], [10.258, 1.962, 5.952], [8.422, 5.948, 0.984], [6.192, 3.428, 0.259], [3.975, 0.309, 6.457], [3.664, 0.736, 9.934]], "O": [[9.619, 7.027, 10.445], [1.218, 1.02, 5.132], [9.137, 8.18, 5.033], [1.633, 0.565, 10.295], [10.565, 9.494, 9.845], [7.132, 1.614, 9.918], [3.188, 4.565, 4.969], [2.156, 5.679, 0.088], [2.914, 8.34, 3.177], [6.849, 2.031, 1.787], [7.816, 4.454, 10.711], [4.576, 1.911, 0.491], [9.767, 8.858, 1.787], [10.429, 5.786, 5.867], [4.038, 2.884, 3.158], [2.677, 10.713, 8.051], [5.368, 8.889, 4.521], [1.016, 3.383, 5.889], [5.461, 4.944, 6.917], [7.114, 7.909, 9.032], [3.128, 5.529, 2.481], [0.377, 0.076, 2.673], [4.975, 7.079, 9.354], [2.779, 0.471, 1.912], [0.935, 5.82, 7.843], [3.78, 2.313, 6.314], [8.036, 5.508, 5.224], [9.266, 0.601, 4.804], [5.482, 10.032, 1.991], [9.318, 3.705, 6.941], [10.37, 4.486, 9.345], [7.536, 9.018, 3.402], [5.259, 6.479, 4.309], [6.449, 3.46, 4.454], [9.912, 4.688, 2.03], [1.175, 3.283, 0.375], [7.059, 7.352, 0.897], [0.004, 1.374, 7.828], [6.401, 2.956, 7.858], [3.037, 9.44, 5.607], [0.754, 5.167, 3.924], [4.854, 9.912, 10.113], [1.981, 8.571, 0.425], [0.325, 9.429, 7.313], [6.876, 7.646, 6.506], [4.389, 7.362, 6.791], [7.755, 1.845, 6.215], [3.609, 0.698, 4.327], [0.54, 9.088, 4.485], [9.549, 7.396, 7.716], [8.436, 6.355, 3.035], [1.373, 2.787, 2.85], [1.984, 7.035, 5.524], [5.858, 4.659, 1.785], [6.14, 0.568, 4.008], [7.749, 9.765, 10.663], [9.277, 3.214, 4.308], [2.876, 2.704, 9.106], [4.541, 7.578, 0.999], [5.881, 10.63, 6.753], [7.708, 5.466, 7.967], [8.439, 0.425, 2.499], [4.975, 4.194, 9.623], [2.929, 4.653, 7.6], [8.325, 10.599, 8.091], [9.82, 1.223, 0.371], [4.845, 1.318, 8.387], [0.78, 6.817, 1.818]], "Si": [[6.133, 9.8, 3.436]], "Ta": [[5.857, 8.326, 10.554], [0.844, 10.702, 8.582], [2.856, 7.239, 1.573], [8.075, 0.709, 0.603], [0.114, 8.131, 0.586], [6.883, 1.041, 7.822], [3.82, 7.756, 5.11], [4.39, 3.392, 8.03], [1.716, 5.162, 6.067], [6.002, 6.626, 7.794], [9.617, 5.076, 3.977], [9.677, 5.362, 7.87]]}}, "structure_relaxed_by_dft": {"cubic_cell_side_angstrom": 10.741, "positions_angstrom": {"Hf": [[4.977, 4.673, 3.346], [7.253, 7.325, 4.615], [7.222, 3.945, 6.32], [2.043, 10.227, 3.737], [2.593, 2.596, 4.541], [1.661, 4.424, 9.396], [7.689, 1.813, 3.92], [9.565, 9.74, 3.649], [1.204, 4.666, 1.893], [0.069, 7.855, 6.066], [4.66, 1.149, 2.326], [0.942, 1.442, 1.291], [8.797, 8.832, 8.824], [10.312, 1.949, 5.943], [8.167, 5.793, 1.063], [6.228, 3.359, 0.158], [3.909, 0.338, 6.439], [3.61, 0.758, 9.897]], "O": [[9.475, 6.906, 10.517], [1.314, 1.021, 5.185], [9.147, 8.125, 5.032], [1.596, 0.547, 10.286], [10.491, 9.421, 9.838], [7.094, 1.571, 9.923], [3.222, 4.592, 4.922], [2.069, 5.716, 0.084], [2.9, 8.309, 3.161], [6.8, 2.012, 1.777], [7.844, 4.353, 10.525], [4.555, 1.924, 0.459], [9.754, 8.891, 1.807], [10.397, 5.744, 5.861], [4.087, 2.91, 3.086], [2.614, 10.675, 8.021], [5.373, 8.809, 4.417], [1.05, 3.376, 5.863], [5.431, 4.913, 6.904], [7.083, 7.889, 9.016], [3.171, 5.476, 2.389], [0.393, 0.137, 2.739], [4.945, 7.092, 9.332], [2.795, 0.458, 1.867], [0.93, 5.816, 7.818], [3.82, 2.35, 6.272], [8.023, 5.501, 5.262], [9.252, 0.605, 4.872], [5.575, 10.01, 1.901], [9.258, 3.642, 6.915], [10.371, 4.395, 9.285], [7.576, 9.012, 3.425], [5.272, 6.424, 4.297], [6.443, 3.497, 4.396], [9.835, 4.661, 2.04], [1.209, 3.276, 0.38], [7.001, 7.361, 0.935], [10.715, 1.392, 7.848], [6.418, 2.964, 7.933], [3.084, 9.417, 5.557], [0.768, 5.131, 3.926], [4.836, 9.929, 10.034], [1.905, 8.498, 0.381], [0.199, 9.421, 7.313], [6.861, 7.677, 6.515], [4.365, 7.31, 6.751], [7.561, 1.837, 6.133], [3.62, 0.734, 4.272], [0.576, 9.094, 4.532], [9.53, 7.332, 7.715], [8.392, 6.338, 3.072], [1.394, 2.787, 2.852], [1.977, 7.028, 5.494], [6.162, 4.723, 1.744], [6.116, 0.551, 3.973], [7.724, 9.715, 10.628], [9.267, 3.189, 4.326], [2.839, 2.68, 9.04], [4.499, 7.626, 0.979], [5.797, 10.562, 6.723], [7.666, 5.455, 7.943], [8.442, 0.461, 2.545], [4.906, 4.208, 9.636], [2.931, 4.659, 7.575], [8.259, 10.569, 8.043], [9.79, 1.202, 0.388], [4.803, 1.327, 8.339], [0.762, 6.797, 1.902]], "Si": [[6.16, 9.762, 3.384]], "Ta": [[5.858, 8.364, 10.538], [0.79, 10.667, 8.592], [2.821, 7.228, 1.523], [8.044, 0.677, 0.647], [0.025, 8.023, 0.605], [6.813, 1.025, 7.769], [3.818, 7.713, 5.056], [4.394, 3.395, 8.006], [1.739, 5.152, 6.041], [5.967, 6.63, 7.786], [9.584, 5.059, 3.999], [9.632, 5.304, 7.847]]}}, "run_times": ["melt and quench on the learned potential PET-MAD-S 1.6 (with VASP's single points, to correct its pressure), 6 runs (99 atoms): 5,864 to 8,347 s each on 4 vCPUs (AMD EPYC).", "r²SCAN+rVV10 relaxation in VASP, 6 runs (99 atoms): 377 to 1,571 s each on 16 vCPUs (AMD EPYC, Intel Xeon).", "r²SCAN response to a field in VASP, 4 runs (99 atoms): 1,321 to 2,282 s each on 16 vCPUs (AMD EPYC, Intel Xeon).", "r²SCAN+rVV10 force constants in VASP, 4 runs (99 atoms): 435 to 978 s each on 16 vCPUs (AMD EPYC, Intel Xeon).", "r²SCAN+rVV10 elastic constants in VASP, 6 runs (99 atoms): 619 to 1,515 s each on 16 vCPUs (AMD EPYC, Intel Xeon).", "HSE06 levels in VASP, 4 runs (99 atoms): 188 to 252 s each on 16 vCPUs (AMD EPYC, Intel Xeon).", "r²SCAN optical spectrum in VASP, 4 runs (99 atoms): 729 to 1,158 s each on 16 vCPUs (AMD EPYC)."]}